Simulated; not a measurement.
{"series": "Permittivity and gap: perovskite BaTiO₃ with 2 M for Ba and 2 Sc for Ti in 8 formula units, with its cations in a quasi-random order, stress-free", "what_changes": "M", "about": "These values are gathered from the members' own records, and the series may have further members that aren't given here. A pair of members is compared in the methods that have both. The methods disagree on it if two put it in opposite orders, each by more than any stated margin, and it's otherwise too close to tell if one is within that margin. Signs are counted likewise. A percentage is null where the mean size is within the margin. Agreement between methods doesn't show that they're right.", "quantities": [{"quantity": "1000 over the mean static permittivity", "methods_and_checks": ["DFT in VASP at 0 K, in small ordered cells, from structures that the learned potential PET-MAD proposed. Each functional has its own relaxations. A ferroelectric cell's permittivity is that of one frozen domain. So a dopant or strain that makes it more polar can lower it here, and yet raise it at room temperature, by bringing the Curie point nearer. No such permittivity has a check against measurements. Of the checks against measurements that bear on such cells, r²SCAN+rVV10 passed 2 and missed 3, as the members' records say. It missed the check of changes with doping and alloying. A doped cell is one arrangement in one shape of cell, either of which can decide the sign of a change."], "members": [{"member": "Bi", "note": "As the cell repeats, its added Bi and Sc atoms form endless rows of sites under 4 Å apart. By formal charges, its ions' shifts give a polarisation in µC/cm² of 41.4 in r²SCAN+rVV10, 40.6 in PBEsol and 37.4 in the LDA. Its own record lists a doubt.", "r²SCAN+rVV10": 18.5, "PBEsol": 18.0, "LDA": 17.0}, {"member": "La", "note": "As the cell repeats, its added La and Sc atoms form endless rows of sites under 4 Å apart. By formal charges, its ions' shifts give a polarisation in µC/cm² of 21.1 in r²SCAN+rVV10, 22.8 in PBEsol and 19.4 in the LDA. Its own record lists a doubt.", "r²SCAN+rVV10": 18.4, "PBEsol": 16.6, "LDA": 12.6}], "agreement": {"margin": 0.4, "all methods": {"on_each_member's_sign": {"agree": 2, "disagree": 0}, "on_each_pair's_order": {"agree": 0, "disagree": 0, "too_close_to_tell": 1}}, "PBEsol against r²SCAN+rVV10": {"on_each_member's_sign": {"agree": 2, "disagree": 0}, "on_each_pair's_order": {"agree": 0, "disagree": 0, "too_close_to_tell": 1}, "mean_difference": -1.15, "mean_absolute_difference_as_percent_of_the_mean_size": 6.2, "mean_absolute_difference_in_changes_between_members_as_percent_of_their_mean_size": null}, "LDA against r²SCAN+rVV10": {"on_each_member's_sign": {"agree": 2, "disagree": 0}, "on_each_pair's_order": {"agree": 0, "disagree": 0, "too_close_to_tell": 1}, "mean_difference": -3.65, "mean_absolute_difference_as_percent_of_the_mean_size": 19.8, "mean_absolute_difference_in_changes_between_members_as_percent_of_their_mean_size": null}}}, {"quantity": "the permittivity between fields of ±1 MV/cm along the most polarisable axis", "methods_and_checks": ["DFT in VASP at 0 K, in small ordered cells, from structures that the learned potential PET-MAD proposed. Each functional has its own relaxations. Of the checks against measurements that bear on such cells, r²SCAN+rVV10 passed none and missed 1, as the members' records say. A doped cell is one arrangement in one shape of cell, either of which can decide the sign of a change."], "members": [{"member": "Bi", "note": "As the cell repeats, its added Bi and Sc atoms form endless rows of sites under 4 Å apart. Its own record lists a doubt.", "r²SCAN+rVV10": 71.7, "PBEsol": 107.0, "LDA": 112.0}, {"member": "La", "note": "As the cell repeats, its added La and Sc atoms form endless rows of sites under 4 Å apart. The field switches it in PBEsol and the LDA. Its own record lists a doubt.", "r²SCAN+rVV10": 75.1, "PBEsol": 277.0, "LDA": 230.0}], "agreement": {"margin": 2.3, "all methods": {"on_each_member's_sign": {"agree": 2, "disagree": 0}, "on_each_pair's_order": {"agree": 1, "disagree": 0}}, "PBEsol against r²SCAN+rVV10": {"on_each_member's_sign": {"agree": 2, "disagree": 0}, "on_each_pair's_order": {"agree": 1, "disagree": 0}, "mean_difference": 119.0, "mean_absolute_difference_as_percent_of_the_mean_size": 161.6, "mean_absolute_difference_in_changes_between_members_as_percent_of_their_mean_size": 4900.0}, "LDA against r²SCAN+rVV10": {"on_each_member's_sign": {"agree": 2, "disagree": 0}, "on_each_pair's_order": {"agree": 1, "disagree": 0}, "mean_difference": 97.6, "mean_absolute_difference_as_percent_of_the_mean_size": 133.0, "mean_absolute_difference_in_changes_between_members_as_percent_of_their_mean_size": 3370.6}}}, {"quantity": "the gap, in eV", "methods_and_checks": ["DFT in VASP at 0 K, in small ordered cells, from structures that the learned potential PET-MAD proposed. Each functional has its own relaxations, but for the hybrids and any G₀W₀, which are on the r²SCAN+rVV10 structures. Of the checks against measurements that bear on such cells, HSE06 passed 1 and missed none, as the members' records say. A doped cell is one arrangement in one shape of cell, either of which can decide the sign of a change."], "members": [{"member": "Bi", "note": "As the cell repeats, its added Bi and Sc atoms form endless rows of sites under 4 Å apart. Its own record lists a doubt.", "r²SCAN+rVV10": 2.9, "PBEsol": 2.54, "LDA": 2.49, "HSE06": 4.08, "dielectric-dependent hybrid": 4.14}, {"member": "La", "note": "As the cell repeats, its added La and Sc atoms form endless rows of sites under 4 Å apart. Its own record lists a doubt.", "r²SCAN+rVV10": 2.76, "PBEsol": 2.39, "LDA": 2.21, "HSE06": 3.89, "dielectric-dependent hybrid": 3.95}], "agreement": {"margin": 0.02, "all methods": {"on_each_member's_sign": {"agree": 2, "disagree": 0}, "on_each_pair's_order": {"agree": 1, "disagree": 0}}, "PBEsol against r²SCAN+rVV10": {"on_each_member's_sign": {"agree": 2, "disagree": 0}, "on_each_pair's_order": {"agree": 1, "disagree": 0}, "mean_difference": -0.365, "mean_absolute_difference_as_percent_of_the_mean_size": 12.9, "mean_absolute_difference_in_changes_between_members_as_percent_of_their_mean_size": 7.1}, "LDA against r²SCAN+rVV10": {"on_each_member's_sign": {"agree": 2, "disagree": 0}, "on_each_pair's_order": {"agree": 1, "disagree": 0}, "mean_difference": -0.48, "mean_absolute_difference_as_percent_of_the_mean_size": 17.0, "mean_absolute_difference_in_changes_between_members_as_percent_of_their_mean_size": 100.0}, "HSE06 against r²SCAN+rVV10": {"on_each_member's_sign": {"agree": 2, "disagree": 0}, "on_each_pair's_order": {"agree": 1, "disagree": 0}, "mean_difference": 1.16, "mean_absolute_difference_as_percent_of_the_mean_size": 40.8, "mean_absolute_difference_in_changes_between_members_as_percent_of_their_mean_size": 35.7}, "dielectric-dependent hybrid against r²SCAN+rVV10": {"on_each_member's_sign": {"agree": 2, "disagree": 0}, "on_each_pair's_order": {"agree": 1, "disagree": 0}, "mean_difference": 1.22, "mean_absolute_difference_as_percent_of_the_mean_size": 42.9, "mean_absolute_difference_in_changes_between_members_as_percent_of_their_mean_size": 35.7}}}]}